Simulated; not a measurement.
{"formula": "Sn3GeSe4", "space_group": "Pmn2_1", "property": "refractive index and optical absorption", "method": {"name": "r²SCAN+rVV10 by independent particles, moved to HSE06's gap, without excitons, local fields, phonons or spin–orbit coupling", "program": "dft", "known_error": "In our tests on 54 crystals with direct gaps over 1.2 eV, it missed the refractive index measured below the gap by 3% on average, while Abbe numbers were about a quarter too high, and absorption near the edge was often only half the measured."}, "notes": ["Coordinates of k are in the reciprocal axes of the conventional cell.", "The remaining notes are on the crystal's structure and ground state.", "The ground state's two gaps alone don't show whether spin–orbit coupling has inverted the bands.", "With spin–orbit coupling a gap in r²SCAN+rVV10 is usually too narrow, unless the bands are inverted, so it needn't be nearer the real one than the gap without."], "caution": "Some of these results are doubtful; see the notes after them.", "structure": {"cell": {"a": 11.83, "b": 5.971, "c": 5.974}, "sites": [["Sn", "2a", 0, 0.2412, 0], ["Sn", "4b", 0.2498, 0.7526, 0.0022], ["Ge", "2a", 0, 0.7867, 0.4833], ["Se", "2a", 0, 0.2181, 0.5234], ["Se", "2a", 0, 0.7676, 0.0514], ["Se", "4b", 0.2446, 0.7547, 0.5251]], "relaxed_in": "r²SCAN+rVV10", "starting_structure": "a calculated one from the Alexandria database"}, "values": {"refractive_index_at_long_wavelengths": 5.45, "electronic_permittivity": 29.7, "refractive_index_at_589_nm": 5.28, "refractive_index_at_589_nm_by_polarisation": {"along a": 5.75, "along b": 4.86, "along c": 5.23}, "birefringence_at_long_wavelengths": 0.592, "birefringence_at_589_nm": 0.887, "abbe_number": null, "onset_of_direct_absorption_at_1_per_μm_eV": 0.5, "onset_above_band_gap_eV": 0.03, "onset_of_direct_absorption_at_10_per_μm_eV": 0.9, "direct_absorption_at_589_nm_per_μm": 75, "efficiency_of_an_ideal_solar_cell_0.5_μm_thick_by_direct_absorption_percent": 13.4}, "ground_state": {"method": "r²SCAN+rVV10", "program": "dft", "energy_above_hull_meV_per_atom": 55, "magnetic_order": "none"}, "notes_on_the_results": {"notes": ["Every transition is moved up by 0.10 eV, which makes the least direct gap 0.48 eV, as in HSE06. That is also its band gap.", "The transition across r²SCAN+rVV10's least direct gap, at a point near k = (0.19, 0.5, 0.47), is allowed: its Kane energy 2|p|²/m is 1.27 eV, as a mean over polarisations (2.1 along a, 0.00 along b and 1.8 along c). Another strong transition lies only 0.10 eV higher, and isn't counted.", "The polarisations' onsets lie close together: their spread, from where one reaches 1 per μm to where all do, is 0.04 eV.", "Up to 7 eV, the mean ε₂, smoothed by 0.1 eV, has a peak of 37 at 2.2 eV.", "Light of 589 nm lies above the direct gap, so the index there is the real part of a complex one, which we haven't tested and which can change fast with the wavelength. The mean index doesn't rise from 656 nm to 486, where it is 5.57 and 4.06, so it has no Abbe number.", "Sunlight (AM1.5G) offers 66.8 mA/cm² above the band gap of 0.48 eV, of which a film 500 nm thick on a mirror, with no reflection at its front, absorbs 66.2. With only the radiative loss of a perfect absorber with that gap, a film's efficiency would be 13.4%.", "Spin–orbit coupling, which is left out, narrows the least direct gap by 0.17 eV, and may move the onsets by as much. A solar cell's efficiency could be far from this one.", "The onsets share the error of HSE06's gap. In our tests on 27 semiconductors to which it gave under 1 eV, HSE06 missed the measured gap by 0.2 eV on average.", "The remaining notes are on the crystal's structure and ground state.", "Another structure of this formula, one from OQMD in space group Pm, lies 41 meV per atom below the crystal.", "In r²SCAN+rVV10, a gap as narrow as this crystal's is often half the real one, or less."]}, "run_times": {"this_property": ["HSE06 single point with band energies (16 atoms, 75 k-points, bands at 6 k-points): 72 s on 32 vCPUs (Intel Xeon).", "r²SCAN+rVV10 single point with independent-particle optics (16 atoms, 72 k-points, 196 bands, k·p interpolation between the k-points): 2.4 min on 4 vCPUs (AMD EPYC).", "r²SCAN+rVV10 single point with independent-particle optics (16 atoms, 72 k-points, 1 k-point for the optics, 21 empty bands): 77 s on 4 vCPUs (AMD EPYC).", "Together these used 53 vCPU-minutes."]}}